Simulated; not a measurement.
{"formula": "Ti6O2N", "space_group": "Pnnm", "property": "Bader charges", "method": {"name": "r²SCAN, with Bader's analysis of the density", "program": "our DFT code", "known_error": "In our tests on over 100 crystals, our DFT code's and VASP's mean charges of an element differed by 0.01 e in the median, and by about 0.3 e at most, in perchlorates, where our DFT code's match a calculation with all the electrons."}, "notes": ["Sites are numbered by element in the order of the structure's list, and are given only where an element's atoms differ by 0.05 e or more.", "A Bader charge is not an oxidation state: in a salt it's usually smaller, and in an alloy it also counts how the atoms share the space.", "Our own script averages the atoms' charges, and gives any maximum of the density on a bond between two like atoms of a non-metal or metalloid to those atoms.", "Electrons between the atoms, as in an electride, count as an atom's unless the density has a maximum there."], "structure": {"cell": {"a": 4.744, "b": 5.148, "c": 8.933}, "sites": [["Ti", "4g", 0.2611, 0.175, 0], ["Ti", "8h", 0.2471, 0.1628, 0.3327], ["O", "4e", 0, 0, 0.1605], ["N", "2c", 0, 0.5, 0]], "relaxed_in": "r²SCAN", "starting_structure": "a calculated one from the Alexandria database"}, "values": {"mean_charges_e": {"Ti": 0.8, "O": -1.47, "N": -1.89}, "charges_of_unlike_sites_e": {"Ti1": 0.67, "Ti2": 0.87}, "mean_basin_volumes_Å3": {"Ti": 13.0, "O": 9.8, "N": 11.3}}, "ground_state": {"method": "r²SCAN", "program": "our DFT code", "energy_above_hull_meV_per_atom": 11, "magnetic_order": "none"}, "run_times": {"this_property": ["Our DFT code, r²SCAN single point with Bader charges (18 atoms, 392 k-points): 35 s on 16 vCPUs (Intel Xeon)."]}}